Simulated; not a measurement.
{"formula": "HfTi2Ni4Sb4", "space_group": "I-42m", "property": "Seebeck coefficient against doping and temperature", "of": {"carriers": "holes"}, "method": {"name": "Boltzmann equation at a constant relaxation time, on HSE06's bands with spin–orbit coupling, as our own script fitted them to its levels and r²SCAN's", "program": "The DFT code and BoltzTraP2 26.3.1", "known_error": "In our tests on 16 doped crystals with gaps under 1 eV in r²SCAN, it missed 66 measured coefficients by 20 μV/K in the median, and nine in ten by under 70."}, "notes": ["BoltzTraP2 interpolated the bands from 336 k-points that symmetry leaves distinct, and misses further points near the edges by about 1 meV.", "In an intermetallic compound of a transition metal, HSE06 can make the gap far too wide.", "Each mass is that of one parabolic band with as many holes and the same conductivity or Seebeck coefficient. Those are of the holes alone, and count the undoped crystal's own among them.", "The values without an axis are for grains of all orientations side by side.", "While one sign of carrier conducts, the coefficient depends on how the relaxation time changes with energy, and not on its length. The second set of values has scattering in proportion to the density of states, which in doped crystals missed measurements by more, nearly always falling short, and sometimes had the wrong sign.", "Doping only moves the Fermi level in the static crystal's bands, which is crude at 10²¹ per cm³. Phonon drag and polarons are left out, and whether the crystal can be so doped or so heated isn't calculated."], "caution": "Some of these results are doubtful; see the notes after them.", "values": {"net_doping_per_cm3": [1e+18, 1e+19, 1e+20, 1e+21], "seebeck_coefficient_microvolt_per_K": {"300 K": [638, 442, 255, 100], "600 K": [735, 541, 345, 159], "900 K": [149, 544, 388, 195]}, "seebeck_coefficient_with_scattering_by_density_of_states_microvolt_per_K": {"300 K": [529, 334, 159, 62], "600 K": [648, 462, 270, 109], "900 K": [-212, 416, 330, 150]}, "seebeck_coefficient_by_axis_microvolt_per_K": {"a": {"300 K": [643, 446, 258, 97], "600 K": [734, 538, 341, 154], "900 K": [288, 554, 384, 191]}, "c": {"300 K": [626, 430, 247, 108], "600 K": [737, 548, 352, 172], "900 K": [-55, 520, 398, 206]}}, "conductivity_over_relaxation_time_1e18_per_ohm_m_s": {"300 K": [0.033, 0.33, 3.2, 29], "600 K": [0.028, 0.28, 2.8, 26], "900 K": [0.087, 0.25, 2.4, 22]}, "conductivity_over_relaxation_time_by_axis_1e18_per_ohm_m_s": {"a": {"300 K": [0.035, 0.35, 3.5, 31], "600 K": [0.03, 0.3, 3.0, 27], "900 K": [0.077, 0.26, 2.5, 23]}, "c": {"300 K": [0.029, 0.29, 2.7, 24], "600 K": [0.025, 0.24, 2.4, 23], "900 K": [0.11, 0.24, 2.2, 21]}}, "undoped_seebeck_coefficient_microvolt_per_K": {"600 K": 0, "900 K": -43}, "undoped_seebeck_coefficient_with_scattering_by_density_of_states_microvolt_per_K": {"600 K": -439, "900 K": -339}, "undoped_seebeck_coefficient_by_axis_microvolt_per_K": {"a": {"600 K": 270, "900 K": 108}, "c": {"600 K": -324, "900 K": -231}}, "undoped_conductivity_over_relaxation_time_1e18_per_ohm_m_s": {"600 K": 0.0026, "900 K": 0.086}, "undoped_conductivity_over_relaxation_time_by_axis_1e18_per_ohm_m_s": {"a": {"600 K": 0.0021, "900 K": 0.071}, "c": {"600 K": 0.0036, "900 K": 0.11}}, "undoped_carriers_of_each_sign_per_cm3": {"600 K": 4.4e+16, "900 K": 1.6e+18}, "fermi_level_below_the_valence_band_top_eV": {"300 K": [-0.12, -0.06, 0.01, 0.11], "600 K": [-0.31, -0.19, -0.06, 0.08], "900 K": [-0.46, -0.34, -0.16, 0.04]}, "conductivity_mass_in_electron_masses": {"300 K": [0.85, 0.86, 0.88, 0.98], "600 K": [1.0, 1.0, 1.0, 1.1], "900 K": [1.2, 1.2, 1.2, 1.3]}, "seebeck_mass_in_electron_masses": {"300 K": [3.1, 3.1, 3.3, 3.6], "600 K": [3.4, 3.4, 3.4, 3.3], "900 K": [3.2, 3.2, 3.2, 3.1]}, "highest_power_factor_over_relaxation_time_1e10_W_per_m_K2_s": {"300 K": 30, "600 K": 65, "900 K": 85}, "doping_at_that_power_factor_per_cm3": {"300 K": 6e+20, "600 K": 9e+20, "900 K": 1e+21}, "seebeck_coefficient_at_that_power_factor_microvolt_per_K": {"300 K": 135, "600 K": 165, "900 K": 195}, "gap_of_these_bands_eV": 0.88}, "structure": {"cell": {"a": 5.94, "c": 11.722}, "sites": [["Hf", "2a", 0, 0, 0], ["Ti", "4d", 0, 0.5, 0.25], ["Ni", "8i", 0.2403, 0.2403, 0.1323], ["Sb", "4c", 0, 0.5, 0], ["Sb", "4e", 0, 0, 0.263]], "relaxed_in": "r²SCAN", "starting_structure": "a calculated one from the Open Quantum Materials Database"}, "ground_state": {"method": "r²SCAN", "program": "dft", "energy_above_hull_meV_per_atom": 6, "magnetic_order": "none"}, "notes_on_the_results": {"notes": ["The bands are r²SCAN's, corrected by a fit to HSE06's own levels at 47 k-points. Near the edges the fit misses a point that is left out of it by about 10 meV, on average.", "The bands have a gap of 0.88 eV, against a gap of 0.77 eV in r²SCAN with spin–orbit coupling. HSE06 was made self-consistent on a thin k-mesh, which can widen a narrow gap by about 0.05 eV.", "Within 0.3 eV of their top, the valence bands have maxima at Γ (one valley, shared by 2 bands), at the zone-boundary point k = (0.5, 0.5, 0) (2 valleys, 0.04 eV lower), at a point near k = (0.04, 0.03, 0.01) (one valley, in one spin–orbit branch, 0.11 eV lower), at Γ (one valley, in one spin–orbit branch, 0.13 eV lower) and further off at other points. Here k is in the reciprocal axes of the conventional cell. Near the valence band's top the fit misses one of HSE06's own levels by 51 meV, so a valley there may be only the fit's, and the holes' masses and coefficients may be well off. Valleys with a barrier of under 15 meV between them count as one. Where the coupling parts the spins, a valley that is named for a point may lie beside it.", "The undoped crystal's own electrons and holes change the coefficient by 10 μV/K or more up to 10¹⁹ per cm³ at 900 K, and the second set's often at heavier doping and lower temperature too. Those values hang on the gap, and on giving electrons and holes the same relaxation time.", "The undoped values hang on the gap, and the coefficient above all on the assumption that electrons and holes have the same relaxation time. At 600 K they hold only for a perfect crystal, since a real one's defects can outnumber so few carriers. At 300 K the gap is too wide for the sums to give them.", "The highest power factor is sought among the dopings of 10¹⁷ to 10²¹ per cm³ that give the coefficient the carriers' own sign, and leave the Fermi level within 0.5 eV of the gap. At 900 K it is still rising at one of those limits.", "The remaining notes are on the crystal's structure and ground state.", "Without spin–orbit coupling, a narrow gap in r²SCAN of a compound of Sb, Te, Hg or Tl can be too wide as well as too narrow."]}, "run_times": {"this_property": ["r²SCAN+SOC single point with band energies, 8 runs (11 atoms, 5×5×5 k-mesh): from 24 s (bands at 5 k-points) to 79 s (bands at 62 k-points) on 16 vCPUs (Intel Xeon), summing to 7.5 min.", "Gaussian-process model of a hybrid's correction to the bands, 4 runs: 2 to 4 s each on 4 vCPUs (AMD EPYC), summing to 11 s.", "HSE06+SOC single point with band energies, 4 runs (11 atoms, 16 k-points, light settings): from 1.8 min (bands at 9 k-points) to 11 min (bands at 12 k-points) on 16 vCPUs, summing to 25 min.", "BoltzTraP2, band interpolation and Boltzmann transport (11 atoms, 22 bands, 336 irreducible k-points): 8 s on 4 vCPUs (AMD EPYC).", "BoltzTraP2, band interpolation and search for valleys (11 atoms, 22 bands, 336 irreducible k-points): 3 s on 4 vCPUs (AMD EPYC).", "Together these used 8.8 vCPU-hours."]}}